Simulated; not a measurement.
{"formula": "Ca2Ni3ZnAs4", "space_group": "P-4m2", "property": "plasma frequency and Fermi velocity", "method": {"name": "r²SCAN", "program": "The DFT code and BoltzTraP2 26.3.1", "known_error": "In our tests on 28 metals, its plasma frequencies missed the measured ones by 13% in the median and were mostly too high, most of all in the magnets Fe and FeSn, at 1.7 and 2.6 times the measured."}, "notes": ["BoltzTraP2 interpolated the bands from 765 irreducible k-points. The sums over the Fermi surface are at 300 K, without spin–orbit coupling. The plasma frequency is Drude's, unscreened. All electrons are taken to have one mean free path λ, which isn't calculated. Correlations that make electrons heavier are left out."], "values": {"plasma_frequency_eV": 3.6, "rms_fermi_velocity_1e5_m_per_s": 5.22, "resistivity_times_mean_free_path_1e-16_ohm_m2": 20.4, "lowest_plasma_frequency_eV": 2.53, "highest_plasma_frequency_eV": 4.03, "resistivity_times_mean_free_path_along_best_axis_1e-16_ohm_m2": 16.3, "resistivity_times_mean_free_path_along_worst_axis_1e-16_ohm_m2": 40.8}, "structure": {"cell": {"a": 4.137, "c": 9.841}, "sites": [["Ca", "2g", 0, 0.5, 0.2587], ["Ni", "1a", 0, 0, 0], ["Ni", "2g", 0, 0.5, 0.6173], ["Zn", "1b", 0.5, 0.5, 0], ["As", "1c", 0.5, 0.5, 0.5], ["As", "1d", 0, 0, 0.5], ["As", "2g", 0, 0.5, 0.8562]], "relaxed_in": "r²SCAN", "starting_structure": "a calculated one from the Alexandria database"}, "ground_state": {"method": "r²SCAN", "program": "dft", "energy_above_hull_meV_per_atom": 52, "magnetic_order": "none"}, "notes_on_the_results": {"notes": ["The plasma frequency is 4.03 eV in the ab plane and 2.53 along c, with a root mean square of 3.60. On their own k-mesh, these sums have 0.31 states per eV and atom at the Fermi level.", "The resistivity times λ is 16.3 × 10⁻¹⁶ Ω m² in the ab plane and 40.8 along c, with a harmonic mean of 20.4."]}, "run_times": {"this_property": ["r²SCAN single point with band energies (10 atoms, 256 k-points, bands at 56 k-points): 25 s on 4 vCPUs (AMD EPYC).", "r²SCAN single point with band energies, 6 runs (10 atoms, 256 k-points): from 15 s (bands at 126 k-points) to 27 s (bands at 320 k-points) on 16 vCPUs (AMD EPYC), summing to 2.3 min.", "BoltzTraP2, band interpolation and Boltzmann transport, 4 runs (10 atoms): from 4 s (6 bands, 56 irreducible k-points) to 7 s (6 bands, 765 irreducible k-points) on 4 vCPUs (AMD EPYC), summing to 21 s.", "Together these used 40 vCPU-minutes."]}}